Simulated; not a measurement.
{"formula": "C4H12Cl4Se2Te", "space_group": "P2_1/c", "property": "band gap", "method": {"name": "HSE06, without phonons or spin–orbit coupling, but for the values that name the coupling", "program": "dft", "known_error": ""}, "notes": ["The change that spin–orbit coupling makes to the gap is from HSE06 made self-consistent with it.", "Coordinates of k are in the reciprocal axes of the conventional cell."], "structure": {"cell": {"a": 6.375, "b": 13.092, "c": 8.559, "beta": 115.63}, "sites": [["C", "4e", 0.1262, 0.231, 0.635], ["C", "4e", 0.4712, 0.1287, 0.372], ["H", "4e", 0.0092, 0.2356, 0.1834], ["H", "4e", 0.0289, 0.2024, 0.5039], ["H", "4e", 0.2327, 0.1705, 0.7191], ["H", "4e", 0.33, 0.1108, 0.4066], ["H", "4e", 0.4163, 0.5631, 0.1095], ["H", "4e", 0.4293, 0.6948, 0.0574], ["Te", "2a", 0, 0, 0], ["Se", "4e", 0.3392, 0.1644, 0.1276], ["Cl", "4e", 0.1167, 0.536, 0.2575], ["Cl", "4e", 0.2989, 0.6266, 0.6931]], "relaxed_in": "r²SCAN+rVV10", "starting_structure": "a measured one from the Crystallography Open Database"}, "values": {"band_gap_eV": 2.31, "gap_type": "indirect", "valence_top_at": "zone-boundary point k = (0.5, 0, 0)", "conduction_bottom_at": "Γ", "least_direct_gap_eV": 2.36, "least_direct_gap_at": "zone-boundary point k = (0.5, 0, 0)", "band_gap_with_spin_orbit_eV": 2.14, "gap_type_with_spin_orbit": "direct, or nearly so", "least_direct_gap_with_spin_orbit_eV": 2.14}, "ground_state": {"method": "r²SCAN+rVV10", "program": "dft", "energy_above_hull_meV_per_atom": 27, "band_gap_eV": 1.9, "band_gap_with_spin_orbit_eV": 1.75, "magnetic_order": "none"}, "run_times": {"this_property": ["HSE06 single point with band energies (46 atoms, 18 k-points, bands at 10 k-points): 60 s on 32 vCPUs (Intel Xeon).", "HSE06 single point (46 atoms, 8 k-points): 13 s on 16 vCPUs (AMD EPYC).", "HSE06+SOC single point (46 atoms, 8 k-points): 1.9 min on 32 vCPUs (Intel Xeon).", "Together these used 95 vCPU-minutes."]}}